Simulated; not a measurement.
{"formula": "Pd", "space_group": "P6_3/mmc", "property": "optical response and colour of a metal", "method": {"name": "r²SCAN", "program": "dft", "known_error": "In our tests on 21 metals, its reflectance near 633 nm missed the measured one by 4 percentage points in the median, but by 19 to 28 in copper, TiN and AuAl₂, and in an earlier test by 38 in VN."}, "notes": ["The spectrum is that of independent particles, without local fields or spin–orbit coupling. The free electrons' damping isn't calculated, but taken as 0.1 eV. The transitions between bands are smeared by 0.1 eV, and their lifetimes, which would smooth peaks and dips, are left out.", "A reflectance is a flat surface's at normal incidence, and the colour is that of its mirror reflection in daylight. They and ε are means over polarisations. The film is free-standing and has that mean ε, and the sunlight is AM1.5G. The sphere is far smaller than the wavelength, and a value for a range is a mean over photon energy.", "These are the figures of the magnetic order that is given, and can change much with that order. The plasma energy and colour can be far off if the moments are false.", "The lowest plasmon is taken as the first energy at which ε₁ rises through zero with an ε₂ under 2, or under 5 if that zero is sharp. The strongest peak of energy loss can lie far higher."], "caution": "The crystal's structure or ground state is in some doubt; see the notes after the results.", "values": {"unscreened_plasma_energy_of_free_electrons_eV": 6.07, "least_unscreened_plasma_energy_over_polarisations_eV": 5.38, "polarisation_of_plasmon_and_onset": "across c", "lowest_plasmon_eV": 7.89, "interband_onset_eV": null, "reflectance_percent": {"450 nm": 65, "550 nm": 70, "633 nm": 70, "650 nm": 71}, "permittivity_at_633_nm": {"ε1": -15, "ε2": 21}, "interband_ε2": {"0.5 eV": 93, "0.75 eV": 65, "1 eV": 45, "1.25 eV": 34, "1.5 eV": 26, "2 eV": 20, "3 eV": 11, "5 eV": 5.2}, "plasmonic_quality_−ε1/ε2_at_633_nm": 0.71, "colour_CIELAB": {"L*": 87, "a*": 0, "b*": 3, "C*": 3}, "sunlight_absorbed_by_an_opaque_piece_percent": 26, "daylight_through_a_10_nm_film_percent": 21, "width_of_hyperbolic_range_eV": 0.0, "absorption_of_a_small_sphere_in_water_um2_per_um3": {"400 to 700 nm": 14, "700 to 1350 nm": 3.1}, "mean_interband_ε2_from_800_to_2500_nm": 49}, "measured": ["Measured on Pd (Fm-3m): plasma energy 6.5 eV (crystalline, Drude range up to 0.16 eV, damping 0.16 eV, optical).", "Measured on Pd (Fm-3m): plasma energy 5.67 eV (from infrared Drude fit, optical).", "Measured on Pd (Fm-3m): plasma energy 6.5 eV (crystalline, Drude fit)."], "structure": {"cell": {"a": 2.76, "c": 9.095}, "sites": [["Pd", "2a", 0, 0, 0], ["Pd", "2c", "1/3", "2/3", 0.25]], "relaxed_in": "r²SCAN", "starting_structure": "a calculated one from the Open Quantum Materials Database"}, "ground_state": {"method": "r²SCAN", "program": "dft", "energy_above_hull_meV_per_atom": 14, "magnetic_order": "ferromagnetic"}, "notes_on_the_results": {"notes": ["The free electrons' plasma energy is 6.07 eV (6.4 across c and 5.4 along c). The plasmon is given for light polarised across c, where the crystal conducts best. With the transitions between bands, the lowest plasmon lies at 7.89 eV, where that polarisation's ε₁ rises through zero and ε₂, with the free electrons' part, is 1.4.", "For light polarised across c, the ε₂ of the transitions between bands is already over 1 at 0.3 eV, the lowest energy that is looked at, so no onset is given. A clear window, in which it stays under 1 just above the plasmon, is looked for only where the plasmon lies under 5 eV.", "At 633 nm, depending on the polarisation, it reflects 71% across c and 68% along c, a contrast of 3 points.", "The absorption of a small sphere of it in water has no strong, clear peak between 0.5 and 5 eV, but rises to 102 μm² per μm³ by 5 eV. The sphere's plasmon needs ε₁ near −3.5 and a small ε₂.", "The remaining notes are on the crystal's structure and ground state.", "Another structure of this formula, a measured one (COD 9008478) in space group Fm-3m, lies 14 meV per atom below the crystal.", "DFT often gives a metal weak moments that the real one lacks, so this one's may not be real."]}, "run_times": {"this_property": ["r²SCAN single point with independent-particle optics (4 atoms, 4,608 k-points, 39 empty bands, spin-polarised): 29 min on 4 vCPUs (AMD EPYC)."]}}